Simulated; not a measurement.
{"formula": "Sr2SnS3", "space_group": "Immm", "property": "band gap under pressure", "method": {"name": "r²SCAN+rVV10, from cells of slightly less and more volume with the shape and atoms relaxed, at 0 K", "program": "dft", "known_error": "In our tests of r²SCAN on nine mostly stiff crystals without moments, the gap's dE/d ln V was on average 1.0 eV from the measured one and its dE/dP 7 meV per GPa, though a soft crystal's error per GPa can be many times that."}, "notes": ["The slopes leave out spin–orbit coupling, which can change them.", "The remaining notes are on the crystal's structure and ground state.", "The gap in r²SCAN+rVV10 is typically 20 to 30% too narrow, by our tests."], "caution": "The crystal's structure or ground state is in some doubt; see the notes after the results.", "structure": {"cell": {"a": 4.213, "b": 5.943, "c": 12.659}, "sites": [["Sr", "4i", 0, 0, 0.3344], ["Sn", "2a", 0, 0, 0], ["S", "2d", 0.5, 0, 0.5], ["S", "4j", 0.5, 0, 0.1649]], "relaxed_in": "r²SCAN+rVV10", "starting_structure": "a calculated one from the Alexandria database"}, "values": {"gap_slope_with_pressure_meV_per_GPa": -36.4, "gap_slope_with_log_volume_eV": 2.05, "least_direct_gap_slope_with_log_volume_eV": 1.5, "hydrostatic_bulk_modulus_GPa": 56.5}, "ground_state": {"method": "r²SCAN+rVV10", "program": "dft", "energy_above_hull_meV_per_atom": 53, "band_gap_eV": 1.7, "band_gap_with_spin_orbit_eV": 1.66, "magnetic_order": "none"}, "notes_on_the_results": {"notes": ["With 2% less and more volume (steps of 0.02 in ln V), and the shape and atoms relaxed, the pressure changes by +1.18 and −1.08 GPa, which is a bulk modulus of 56.5 GPa. Each 1% of volume changes a by 0.34%, b by 0.33% and c by 0.32%.", "The r²SCAN+rVV10 gap changes by −44 meV when squeezed and by +38 meV when stretched, so dE/d ln V is 2.05 eV and dE/dP is −36.4 meV per GPa.", "The least direct gap changes by −32 meV when squeezed and by +28 meV when stretched, so its dE/d ln V is 1.50 eV and its dE/dP is −26.6 meV per GPa.", "The remaining notes are on the crystal's structure and ground state.", "Another structure of this formula, one from Alexandria in space group C2/c, lies 10 meV per atom below the crystal."]}, "run_times": {"this_property": ["r²SCAN+rVV10 relaxation in a fixed cell, 6 runs (6 atoms, 243 k-points): from 6 s (2 steps) to 9 s (3 steps) on 16 vCPUs (AMD EPYC), summing to 42 s.", "r²SCAN+rVV10 single point with band energies, 3 runs (6 atoms, bands at 60 k-points): from 9 s (64 k-points) to 9 s (72 k-points) on 4 vCPUs (Intel Xeon), summing to 27 s.", "Together these used 13 vCPU-minutes."]}}